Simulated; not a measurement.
{"formula": "GdSeF", "space_group": "P4/nmm", "property": "Mössbauer parameters", "of": {"nucleus": "155Gd"}, "method": {"name": "r²SCAN", "program": "dft", "known_error": "In our tests its isomer shifts missed 17 measured ones by 0.02 mm/s on average, of a range of 0.7."}, "notes": ["The parameters are for atoms at rest. Velocities are for the γ ray of 86.5 keV. The coupling is eQVzz, for the ground level's tabulated quadrupole moment Q of +1270 mb (Stone, IAEA, INDC(NDS)-0833, 2021).", "The isomer shift is against a source in SmPd₃, from the density at the nucleus by a straight line that is fitted to the measured shifts of 17 sites. Thirteen of those sites are in closely related silicides, and none is in an oxide. In our tests on three metals, Vzz was 0.4 to 1.6 times the measured one.", "Spin–orbit coupling is left out, which can move the gradients at and beside Gd. In our tests it moved some heavy elements' by next to nothing, and Bi's in Bi₂Se₃ by over half.", "The gradients are those of the magnetic state, whose order, uneven filling of the orbitals or slight distortion can give a site a gradient or an asymmetry that the structure's symmetry forbids.", "The remaining notes are on the crystal's structure and ground state.", "The gap in r²SCAN is typically 20 to 30% too narrow, by our tests.", "r²SCAN can choose the wrong magnetic order, or give one to a crystal that really has none."], "caution": "The crystal's structure or ground state is in some doubt; see the notes after the results.", "structure": {"origin_choice": 2, "cell": {"a": 3.933, "c": 7.102}, "sites": [["Gd", "2c", 0.25, 0.25, 0.2167], ["Se", "2c", 0.25, 0.25, 0.6458], ["F", "2a", 0.75, 0.25, 0]], "relaxed_in": "r²SCAN", "starting_structure": "a calculated one, made by putting other elements into a structure from the Materials Project or the Crystallography Open Database and relaxing it with the learned potential PET-OMat"}, "values": {"sites": {"Gd": {"isomer_shift_mm_per_s": 0.62, "quadrupole_coupling_mm_per_s": 2.76, "Vzz_1e21_V_per_m2": 6.27, "asymmetry": 0.0, "Vzz_axis": "along c"}}}, "ground_state": {"method": "r²SCAN", "program": "dft", "energy_above_hull_meV_per_atom": 0, "magnetic_order": "antiferromagnetic"}, "notes_on_the_results": {"notes": ["No hyperfine field is given, since in our tests at Eu and Gd its contact part was 3 to 8 times the whole measured field.", "The remaining notes are on the crystal's structure and ground state.", "Learned potentials relaxed some other structures of this formula and put them higher, and DFT didn't calculate them, so one may still be lower."]}, "run_times": {"this_property": ["r²SCAN single point with electric field gradients (12 atoms, 250 k-points, spin-polarised): 28 s on 16 vCPUs (AMD EPYC)."]}}